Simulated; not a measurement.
{"formula": "FeWO4", "space_group": "P-1", "property": "relaxed structure and ground state", "method": {"name": "RPBE", "program": "dft", "in_general": "The crystal is relaxed with density functional theory in a plane-wave PAW code, using RPBE, a GGA functional, with spin. DFT starts from a learned potential's guess (PET-MAD or PET-OMat) where that lies near the starting structure, and from the starting structure too where the guess goes far. A few collinear magnetic orders are tried wherever a moment survives, and the relaxation keeps the starting symmetry unless such an order lowers it. All this is at 0 K, for perfectly ordered crystals, without zero-point energy, spin–orbit coupling, a Hubbard U or long-range dispersion forces."}, "caution": "Some of these results are doubtful; see the notes after them.", "structure": {"cell": {"a": 4.98, "b": 5.044, "c": 5.902, "alpha": 90.74, "beta": 98.21, "gamma": 93.24}, "sites": [["Fe", "2i", 0.0298, 0.2107, 0.1147], ["W", "2i", 0.4713, 0.2544, 0.6668], ["O", "2i", 0.2397, 0.6014, 0.1246], ["O", "2i", 0.2534, 0.0962, 0.8551], ["O", "2i", 0.2945, 0.0638, 0.3766], ["O", "2i", 0.2951, 0.5541, 0.595]], "relaxed_in": "RPBE", "starting_structure": "a measured one from the Crystallography Open Database", "before_relaxation": {"space_group": "P2/c", "cell": {"a": 4.73, "b": 5.703, "c": 4.952, "beta": 90}, "sites": [["Fe", "2e", 0, 0.1744, 0.25], ["W", "2f", 0.5, 0.6799, 0.25], ["O", "4g", 0.2462, 0.1256, 0.6096], ["O", "4g", 0.2841, 0.395, 0.066]]}}, "values": {"volume_Å3_per_atom": 12.2, "density_g_per_cm3": 6.89, "formation_energy_eV_per_atom": -1.634, "band_gap_eV": 0.51, "least_direct_gap_eV": 0.52, "magnetic_order": "antiferromagnetic", "net_spin_moment_μB_per_formula_unit": 0.0, "largest_atomic_spin_moment_μB": 3.33}, "measured": ["The calculation began from the structure of COD 9008124 (Zeitschrift für Kristallographie 124, 192, 1967)."], "notes_on_the_results": {"notes": ["Relaxed FeWO₄: space group P-1, 12 atoms in the primitive cell, 12.20 Å³ per atom, 6.89 g/cm³", "The crystal began in space group P2/c with 12 atoms in the primitive cell, and lost some of that symmetry.", "Neighbours: Fe has 6 O (5 at 2.06 to 2.17 and 1 at 2.81 Å) and 1 Fe at 2.49 Å [3 more O at 3.30 to 3.37 Å]. W has 6 O at 1.82 to 2.26 Å [WO₆ octahedron, uneven bonds, angles 74 to 102°]. O1 has 1 W at 1.86 Å and 2 Fe at 2.08 and 2.17 Å. O2 has 1 W at 1.82 Å and 2 Fe at 2.06 and 2.11 Å. O3 has 2 W at 2.02 and 2.07 Å and 1 Fe at 2.06 Å. O4 has 2 W at 1.82 and 2.26 Å (103° apart) and 1 Fe at 2.81 Å. The shortest W–W distance is 3.21 Å and Fe–W 3.57 Å.", "Formation energy: −1.634 eV per atom, from ferromagnetic bcc Fe (space group Im-3m), bcc W (space group Im-3m) and O₂ molecules.", "Magnetism: antiferromagnetic, with no net moment. Spins are parallel out to 2.49 Å, and opposed in all of the Fe–Fe pairs at 3.24 Å. The spins form alternating (1 −1 2) layers, 2.2 Å apart. The moments within atomic spheres, whose radii are about 0.4 of each atom's shortest bond and so grow with it, are Fe ±3.33, O2 ±0.07, O3 ±0.04 μB.", "This is the lowest state found from 20 collinear starts. On one structure from earlier in the search, far from the final one, rougher runs with fewer k-points give the states these energies in meV per Fe, by the share of Fe–Fe pairs that are opposed: none at 2.86 Å, all at 4.98 Å and none at 5.20 Å, −9.5; none at 2.86 Å, all at 4.98 Å and all at 5.20 Å, −4.5; none at 2.86 Å, none at 4.98 Å and all at 5.20 Å, −4.3; parallel, 0; this order (half at 2.86 Å, all at 4.98 Å and half at 5.20 Å), +48; all at 2.86 Å, none at 4.98 Å and all at 5.20 Å, +129. With each relaxed and with the full k-points, this state lies 12.0 meV per Fe below parallel spins. The order that is lowest in the list ends 8.9 meV per Fe above this one. It seems to lack the change of structure that this one has. So that difference may be no coupling of the spins, and the pattern of the opposed spins is in doubt. The list leaves out further states, from +130 up. In the list, the state at 0 is a metal.", "This order ends lower than in the list, after a relaxation that strains the crystal by up to 7.8% and shifts atoms by up to 0.25 Å.", "Parallel spins gain 8.2 meV per Fe by a distortion that changes the crystal's symmetry, to which an opposed order led, and the comparison allows for that.", "Band gap (RPBE): 0.51 eV, indirect. The least direct gap is 0.52 eV. That is in the zone of the magnetic cell, which is twice as large as the crystal's primitive cell and folds its bands."], "on_the_method": {"caveats": ["The order that is lowest in the list ends 8.9 meV per Fe above this one. It seems to lack the change of structure that this one has. So that difference may be no coupling of the spins, and the pattern of the opposed spins is in doubt."]}}, "run_times": {"this_calculation": ["RPBE single point, 16 runs: from 8 s (12 atoms, 150 k-points, light settings) to 1.9 min (12 atoms, 150 k-points, spin-polarised, light settings) on 4 vCPUs (Intel Xeon), summing to 8.2 min.", "RPBE single point, 23 runs (spin-polarised): from 5 s (24 atoms, 72 k-points, light settings) to 1.8 min (24 atoms, 320 k-points) on 16 vCPUs, summing to 8.2 min.", "RPBE relaxation, 7 runs (spin-polarised): from 17 s (24 atoms, 60 k-points, 2 steps) to 3.5 min (24 atoms, 72 k-points, 10 steps) on 16 vCPUs, summing to 12 min.", "RPBE single point with band energies, 2 runs (24 atoms, 320 k-points, spin-polarised): 52 s (bands at 23 k-points) and 79 s (bands at 260 k-points) on 16 vCPUs (AMD EPYC).", "Together these used 6.5 vCPU-hours."]}}